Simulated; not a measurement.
{"formula": "Sc5ZrZn6", "space_group": "Cmmm", "property": "magnetic moments under pressure", "method": {"name": "r²SCAN, from cells of slightly less and more volume with the shape and atoms relaxed, at 0 K", "program": "dft", "known_error": "In our tests of r²SCAN on three strongly magnetic metals, the net moment's fall with pressure was within 12% of the measured one in two of them, but three times too small in YFe₂, and in 29 crystals whose d ln m/d ln V was 1 or more, another meta-GGA found no magnetic order in half, and typically differed by a factor of two in the rest."}, "notes": ["The remaining notes are on the crystal's structure and ground state.", "r²SCAN can give a metal moments that are too large, or that the real one lacks, and can choose the wrong order."], "structure": {"cell": {"a": 4.702, "b": 14.131, "c": 6.667}, "sites": [["Sc", "2a", 0, 0, 0], ["Sc", "4i", 0, 0.3335, 0], ["Sc", "4j", 0, 0.3336, 0.5], ["Zr", "2d", 0, 0, 0.5], ["Zn", "4l", 0, 0.5, 0.2467], ["Zn", "8n", 0, 0.1678, 0.2478]], "relaxed_in": "r²SCAN", "starting_structure": "a calculated one from the Alexandria database"}, "values": {"log_moment_slope_with_log_volume": 1.0, "hydrostatic_bulk_modulus_GPa": 86.2}, "ground_state": {"method": "r²SCAN", "program": "dft", "energy_above_hull_meV_per_atom": 9, "magnetic_order": "ferromagnetic"}, "notes_on_the_results": {"notes": ["With 2% less and more volume (steps of 0.02 in ln V), and the shape and atoms relaxed, in the same magnetic order, the pressure changes by +1.80 and −1.65 GPa, which is a bulk modulus of 86.2 GPa. Each 1% of volume changes a by 0.33%, b by 0.33% and c by 0.34%.", "The integral of the spin density's size, which is 0.14 μB per atom, changes by −1.93% when squeezed and by +2.06% when stretched, so d ln m/d ln V is 1.00. The net moment changes by −0.009 and +0.010 μB per formula unit."]}, "run_times": {"this_property": ["r²SCAN relaxation in a fixed cell, 8 runs (12 atoms, 384 k-points, spin-polarised): from 23 s (2 steps) to 45 s (3 steps) on 16 vCPUs (AMD EPYC), summing to 4.4 min."]}}